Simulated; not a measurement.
{"formula": "RbNpS3", "space_group": "Pm-3m", "property": "electric field gradients and quadrupole couplings", "method": {"name": "r²SCAN+rVV10", "program": "dft", "known_error": "In our tests on 74 crystals, none a known magnet or with a U, 83 quadrupole couplings lay typically 10% from the measured ones, but small ones can be far off, and in four salts with nearly degenerate d orbitals Fe's Mössbauer splittings were mostly 1.6 to 3 times too large."}, "notes": ["The gradients are for atoms at rest. Vzz is the tensor's principal value of largest size. A coupling is the size of eQVzz/h, for the isotope's tabulated quadrupole moment Q (Stone, IAEA, INDC(NDS)-0833, 2021).", "Spin–orbit coupling is left out, which can move the gradients at and beside Np. In our tests it moved some heavy elements' by next to nothing, and Bi's in Bi₂Se₃ by over half.", "The gradients are those of the magnetic state, whose order, uneven filling of the orbitals or slight distortion can give a site a gradient or an asymmetry that the structure's symmetry forbids. Where it makes a site's atoms differ, the largest is given. An NQR line leaves out the hyperfine field of that order, which would split it.", "The remaining notes are on the crystal's structure and ground state.", "A partly filled 5f shell has several states in r²SCAN, and a calculation can end in one that is up to 0.1 eV per atom above the lowest, with another gap and another ranking of the magnetic orders.", "The ground state's moments on neptunium are the spins alone, without the orbital moments that spin–orbit coupling brings. The real moments on neptunium, and their order, may be quite different, or they may vanish.", "r²SCAN puts the filled 5f levels of neptunium too high and the empty ones too low, which can close a gap, and then makes its magnetic order unreliable.", "r²SCAN+rVV10 can give a metal moments that are too large, or that the real one lacks, and can choose the wrong order."], "values": {"sites": {"Rb": {"Vzz_1e21_V_per_m2": 0.0}, "Np": {"Vzz_1e21_V_per_m2": 0.0}, "S": {"Vzz_1e21_V_per_m2": -2.99, "asymmetry": 0.0, "Vzz_axis": "along ⟨100⟩ (towards a neighbouring Np)", "isotope": "33S", "quadrupole_coupling_size_MHz": 5.01, "highest_NQR_line_MHz": 2.51}}}, "structure": {"cell": {"a": 5.187}, "sites": [["Rb", "1a", 0, 0, 0], ["Np", "1b", 0.5, 0.5, 0.5], ["S", "3c", 0, 0.5, 0.5]], "relaxed_in": "r²SCAN+rVV10", "starting_structure": "a calculated one from the Alexandria database"}, "ground_state": {"method": "r²SCAN+rVV10", "program": "dft", "energy_above_hull_meV_per_atom": null, "magnetic_order": "ferromagnetic", "kind_of_order_is_decided_in_this_method": null}, "notes_on_the_results": {"notes": ["Among the atoms of S, Vzz lies along 3 different directions.", "By Löwdin's projections, S's p orbital along the axis of Vzz holds 1.45 electrons, and the two across it 1.54 each on average. These counts move charge from anions to cations, so they compare only between sites with like neighbours, and to about 0.03 electron. In our tests an imbalance of under 0.2 electron followed the gradient poorly.", "The remaining notes are on the crystal's structure and ground state.", "The f electrons can settle in several states here, and a plain start needn't reach the lowest. So after a first relaxation and search of the magnetic orders, the DFT code searched for it, on coarse settings and with no symmetry imposed. The r²SCAN+rVV10 structure and order were then found again, starting from that search's orbitals. A lower state may still exist, as in a larger cell. The crystal isn't compared with competing phases, since their orbitals weren't searched in that way. The ground state wasn't run with spin–orbit coupling."]}, "run_times": {"this_property": ["r²SCAN+rVV10 single point with electric field gradients (5 atoms, 2,916 k-points, spin-polarised): 5.9 min on 16 vCPUs (Intel Xeon).", "r²SCAN+rVV10 single point with electric field gradients (5 atoms, 1,372 k-points, spin-polarised): 9.9 min on 4 vCPUs (Intel Xeon).", "r²SCAN+rVV10 single point (5 atoms, 686 k-points, spin-polarised): 4.6 min on 4 vCPUs (Intel Xeon).", "Together these used 2.5 vCPU-hours."]}}